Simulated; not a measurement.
{"property": "capture of carriers at a defect's level", "host": "diamond", "formula": "C", "space_group": "Fd-3m", "defect": "Be on a site of C next to O on a site of C", "symbol": "Be_C–O_C", "level": "(0/-1)", "series": ["Capture at the levels of Be_C–O_C in diamond", "Capture at the (0/-1) level of Be_C in diamond, alone and with a neighbouring defect", "Capture at the (0/-1) level of O_C in diamond, alone and with a neighbouring defect"], "method": "Every value is calculated by DFT, and not measured, in our plane-wave PAW DFT code. Each is under its method's name: the screened hybrid HSE06; DD-r²SCAN, which is r²SCAN with a share of 1/ε∞ = 0.173 of unscreened exact exchange; the middle-range hybrid HISS; or plain r²SCAN, whose gap is too narrow. The cell has 216 sites, on r²SCAN's lattice, with a shifted 2×2×2 k-mesh and smooth cutoffs centred on 510 eV (HSE06 and HISS) and 540 eV (DD-r²SCAN and r²SCAN). Each charge's start came from a search of many sites, shapes and spins in r²SCAN and HSE06, on an earlier build. HSE06 relaxed those starts. To find two states that a downhill path joins, one charge's structure is then given the other charge and relaxed. Each method relaxed both states at those spins, and followed each along the line through the minima, with closed shells kept unpolarised. Lower electronic states were searched for at both minima's structures, and not at the other points. The points take a looser SCF tolerance than the default, which moved a test's energy by under 0.2 meV. Where the carrier leaves its orbital on the defect, the difference of the two curves is extended as a straight line. Levels have Kumagai and Oba's correction (Phys. Rev. B 89, 195205), and count from that method's own band edges. Cross-sections follow Alkauskas, Yan and Van de Walle (Phys. Rev. B 90, 075202), on each method's anharmonic curves. All take HSE06's electron–phonon coupling with the bands within 26 meV of the edge, uncorrected for the cell's charge, and a point charge's Sommerfeld factor at HSE06's harmonic mean mass. That analysis is by our own code. There is no spin–orbit coupling, dispersion term, vibrational entropy or narrowing of the gap by vibrations.", "lab_check": {"result": "This kind missed most of the marks that were set before it was compared with measurements. Only its levels passed. The figures are HSE06's, mostly for Si, Ge and GaN, and no gate oxide or silicon nitride was checked.", "levels": "Passed in HSE06 and DD-r²SCAN, and missed in the other two. 55 of 57 were found, and missed by 0.13 eV on average (10% of the gap), and by up to 0.67. DD-r²SCAN's missed by 0.13, HISS's by 0.18 and r²SCAN's by 0.28. Differences within a host missed by 0.14 eV, which is 90% of their mean size, though those over 0.2 eV had the right sign in 93% of pairs. The only three in oxides (Ga₂O₃ and ZnO) were all about 0.4 eV too shallow (34 to 71% of their depth). HSE06's gaps of GaN and AlN are 8% too narrow, and the other hybrids' 5 to 16% too wide. Oxides' gaps may be further off.", "relaxation_energies": "Missed. 20 were too large by 0.17 eV on average (53% of the measured mean), as an offset and not a factor, and the other hybrids' were larger still. In GaN about 0.07 eV of that comes from how the measured ones are defined. Changes within a host were good to 28%, and those over 0.1 eV had the right sign in 96% of pairs. Ten phonon energies were 37% too low, largely as they leave out the ions beyond the cell.", "light": "Missed. All 16 energies were too low, by 0.45 eV on average (17%; DD-r²SCAN's missed by 12% and HISS's by 11%) and by up to 1.3 in ZnO, though changes over 0.2 eV within a host all had the right sign. Ten widths in GaN were within 11% on average, but their order was unreliable.", "cross_sections": "Missed badly. 30 of 44 got a value. The 16 that release under three times their relaxation energy were off by a median factor of 10, and by up to 10⁵. The other 14 were off by a median factor of about 6,000, and by up to 10¹⁰ or more, nearly all too low, as were all 7 at attractive centres.", "barriers": "Missed. The cross-sections' own had a value for only 11, which missed by 0.02 eV on average, or as much as their size. Of the 16 classical barriers on the curves, 8 were under 0.1 eV, and the rest were 0.12 to 2.3 eV. So a high barrier or a small cross-section here doesn't show that the real capture is slow."}, "known_error": "A random sample, of 69 levels of 25 defects, was repeated in HSE06 in a cell about twice as large, at one k-point. In gaps over 2 eV the levels moved by 0.3% of the gap on average, the relaxation energies by 1.5% of their mean and the barriers by 5% of theirs. In narrower gaps those were 1.3%, 7% and 27%, the last mostly in a few cases. Cross-sections typically moved under twofold, but at worst by over 10⁵ (in Ge). By the later, fuller set of those repeats, about one in nine distances between the minima, and one in seven Huang–Rhys factors, moved by 10% or more. Searching 26 crossings in all coordinates changed their barriers by about 20% of their mean, and lowered 5 by over 0.1 eV. In a small cell, VASP's HSE06 repeated 172 sums of the two relaxation energies to 0.3% of their mean in the wider gaps, and to 0.5% in the narrower. In one more it ended in another electronic state, and was 55% higher. A barrier that rests on an extended curve is rough. Searching 61 defects again, with three times the random moves, found a lower state at 7 of their 183 stable charges (4%).", "definitions": "Q is the mass-weighted distance along the straight line from the higher charge's minimum (x = 0) to the lower's (x = 1). A charge's relaxation energy is its energy at the other's structure above its own minimum. Its phonon energy is from the cell's curvature along Q about that minimum, and its Huang–Rhys factor counts the phonons in its relaxation. A barrier on the curves is the least classical energy at which the two states meet, with the carrier at its band's edge. Tunnelling or a crossing off the line can make a real activation energy far lower, and a repulsive centre's field adds to it. Marcus's is (released − λ)²/4λ, for the mean relaxation energy λ, where the two are within twofold. A capture is inverted if it releases more than the final charge's relaxation energy. Light's energies are vertical ones, between the level and that band's edge. They're given where they lie in the gap and both charges keep the carrier on the defect, and don't show that it glows. A width is at half height, for a Gaussian. It takes one vibration along the line for all those in the cell, and so is narrower than they would give wherever soft and stiff ones both take part. A cross-section is for direct capture by many phonons alone, into one final structure, and is the coefficient over √(3kT/m), with the density-of-states mass. It leaves out capture through excited or hydrogen-like states, other vibrations, Auger capture and light, so a real one can be far larger. The carrier is taken to be in its band, though many oxides trap holes by themselves. A host's atom between the sites, with an empty site beside it, has sometimes just swung aside by about 1 Å, with its bonds whole. A small v is a vacancy.", "notes_with_values_in_HSE06_unless_they_name_another_method": ["Some of these results are doubtful; see the notes after them."], "band_gap_eV": {"HSE06": 5.3, "DD-r²SCAN": 5.59, "HISS": 6.02, "r²SCAN": 4.36}, "level_above_valence_band_eV": {"HSE06": 2.26, "DD-r²SCAN": 2.23, "HISS": 2.5, "r²SCAN": 1.71}, "distance_between_the_minima_u½Å": {"HSE06": 1.52, "DD-r²SCAN": 1.52, "HISS": 1.59, "r²SCAN": 1.46}, "longest_move_of_an_atom_Å": {"HSE06": 0.28, "DD-r²SCAN": 0.28, "HISS": 0.29, "r²SCAN": 0.27}, "states": [{"charge": 0, "net_spin_μB": 0, "structure_in_HSE06": "One O lies on a 4-fold site of C, with 3 C at 1.58 Å and 1 Be at 1.70 Å. One Be lies on a 4-fold site of C, with 3 C at 1.63 Å and 1 O at 1.70 Å. Those two atoms are 1.70 Å apart.", "relaxation_energy_eV": {"HSE06": 0.71, "DD-r²SCAN": 0.71, "HISS": 0.81, "r²SCAN": 0.61}, "phonon_energy_meV": {"HSE06": 69, "DD-r²SCAN": 67, "HISS": 73, "r²SCAN": 62}, "Huang_Rhys_factor": {"HSE06": 10.0, "DD-r²SCAN": 11.0, "HISS": 11.0, "r²SCAN": 9.8}}, {"charge": -1, "net_spin_μB": 1, "structure_in_HSE06": "One O lies on a 4-fold site of C, with 2 C at 1.44 Å and 1 Be at 1.62 Å. One Be lies on a 4-fold site of C, with 1 O at 1.62 Å and 3 C at 1.64 to 1.65 Å. Those two atoms are 1.62 Å apart.", "relaxation_energy_eV": {"HSE06": 1.35, "DD-r²SCAN": 1.43, "HISS": 1.8, "r²SCAN": 1.12}, "phonon_energy_meV": {"HSE06": 82, "DD-r²SCAN": 84, "HISS": 85, "r²SCAN": 82}, "Huang_Rhys_factor": {"HSE06": 16.0, "DD-r²SCAN": 17.0, "HISS": 21.0, "r²SCAN": 14.0}}], "electron_capture": {"reaction": "Be_C–O_C(0) + e⁻ → Be_C–O_C(-1)", "centre": "neutral", "energy_released_eV": {"HSE06": 3.03, "DD-r²SCAN": 3.35, "HISS": 3.52, "r²SCAN": 2.65}, "barrier_on_the_curves_eV": {"HSE06": "not found, as the level stops moving", "DD-r²SCAN": "not found, as the level stops moving", "HISS": "not found, as the level stops moving", "r²SCAN": "not found, as the level stops moving"}, "Marcus's_barrier_eV": {"HSE06": 0.97, "r²SCAN": 0.93}, "emitted_light_eV": {"HSE06": 1.68, "DD-r²SCAN": 1.93, "HISS": 1.72, "r²SCAN": 1.53}, "absorbed_light_that_frees_the_carrier_eV": {"HSE06": 3.75, "DD-r²SCAN": 4.06, "HISS": 4.33, "r²SCAN": 3.26}, "no_cross_section": "The curves give none."}, "hole_capture": {"reaction": "Be_C–O_C(-1) + h⁺ → Be_C–O_C(0)", "centre": "attractive", "energy_released_eV": {"HSE06": 2.26, "DD-r²SCAN": 2.23, "HISS": 2.5, "r²SCAN": 1.71}, "barrier_on_the_curves_eV": {"HSE06": "not found, as the level stops moving", "DD-r²SCAN": "not found, as the level stops moving", "HISS": "not found, as the level stops moving", "r²SCAN": "not found, as the level stops moving"}, "Marcus's_barrier_eV": {"HSE06": 0.37, "r²SCAN": 0.21}, "emitted_light_eV": {"HSE06": 1.55, "DD-r²SCAN": 1.53, "HISS": 1.69, "r²SCAN": 1.1}, "its_width_at_0_K_eV": {"HSE06": 0.33, "DD-r²SCAN": 0.33, "HISS": 0.34, "r²SCAN": 0.31}, "absorbed_light_that_frees_the_carrier_eV": {"HSE06": 3.61, "DD-r²SCAN": 3.66, "HISS": 4.3, "r²SCAN": 2.83}, "no_cross_section": "The curves give none."}, "agreement_between_methods": {"the_level_lies": {"in the gap's lower half": "HSE06, DD-r²SCAN, HISS and r²SCAN"}, "the_electron's_capture_is": {"inverted": "HSE06, DD-r²SCAN, HISS and r²SCAN"}, "the_hole's_capture_is": {"inverted": "HSE06, DD-r²SCAN, HISS and r²SCAN"}, "range_of_λ_among_the_hybrids_as_percent_of_its_mean": 24}, "atoms_in_HSE06": {"orbital_that_takes_the_carrier": "By Löwdin's projections at x = 0.5 and one k-point, which can make like atoms differ, it has 56% on C1 (mostly p) and 16% on O1 (mostly p), and 5% on the half of the atoms that is furthest from the defect.", "bonds_and_near_distances_that_change_most_Å_from_0_to_-1": ["C1–O1 1.579 → 2.074", "C3–O1 1.579 → 1.445", "C2–O1 1.579 → 1.445", "O1–Be1 1.700 → 1.621", "C1–C8 1.534 → 1.479", "C1–C7 1.534 → 1.479"], "columns": "atom | place at x = 0, in Å from the defect's middle | move to x = 1, in Å | moments at x = 0 and 1, in μB", "nearest_atoms": ["O1 | -0.49 0.49 -0.49 | 0.14 0.19 0.14 | 0.00 0.10", "Be1 | 0.49 -0.49 0.49 | -0.02 0.04 -0.02 | 0.00 0.01", "C1 | -1.36 -0.50 -1.36 | -0.11 -0.15 -0.11 | 0.00 0.53", "C2 | 0.50 1.36 -1.36 | -0.01 0.03 0.07 | 0.00 0.01", "C3 | -1.36 1.36 0.50 | 0.07 0.03 -0.01 | 0.00 0.01", "C4 | -0.49 -1.41 1.41 | 0.00 0.01 -0.01 | 0.00 0.00", "C5 | 1.41 0.49 1.41 | 0.01 0.00 0.01 | 0.00 0.00", "C6 | 1.41 -1.41 -0.49 | -0.01 0.01 0.00 | 0.00 0.00", "C7 | -0.41 -1.36 -2.20 | -0.03 -0.03 -0.02 | 0.00 0.03", "C8 | -2.20 -1.36 -0.41 | -0.02 -0.03 -0.03 | 0.00 0.03"]}, "curves_in_HSE06": {"columns": "x | Q in u½Å | the cell's energy in eV above its own minimum, of Be_C–O_C(0) | of Be_C–O_C(-1). Brackets mark a point that the curve leaves out, as one charge's electrons are changing their state there or before it, and a dash one that wasn't obtained.", "points": ["-0.86 | -1.31 | 2.687 | (3.389)", "-0.71 | -1.08 | 1.471 | (2.343)", "-0.52 | -0.80 | 0.638 | (1.699)", "-0.39 | -0.60 | 0.306 | (1.490)", "0.00 | 0.00 | 0.000 | (1.352)", "0.25 | 0.38 | 0.063 | 1.016", "0.50 | 0.76 | 0.212 | 0.485", "0.75 | 1.14 | 0.426 | 0.121", "1.00 | 1.52 | 0.714 | 0.000", "1.27 | 1.93 | 1.122 | 0.132", "1.57 | 2.40 | 1.725 | 0.588", "1.90 | 2.89 | 2.558 | 1.388", "2.25 | 3.42 | (3.737) | 2.587"]}, "host_crystal": {"primitive_cell_Å": ["0.0000 1.7799 -1.7799", "-1.7799 -1.7799 0.0000", "0.0000 1.7799 1.7799"], "supercell_matrix": [[-3, 0, 3], [-3, 0, -3], [-3, -6, -3]], "nearest_image_Å": 10.7, "means_over_directions_in_r²SCAN": {"optical_permittivity": 5.78, "static_permittivity": 5.78}, "masses_of_one_band_and_valley_in_HSE06": {"electron": {"density_of_states": 0.48, "harmonic_mean": 0.37}, "hole": {"density_of_states": 0.61, "harmonic_mean": 0.33}}}, "notes_on_the_results": {"notes_with_values_in_HSE06_unless_they_name_another_method": ["In HSE06, DD-r²SCAN, HISS and r²SCAN the level stops moving along the line before it reaches the conduction band. An excited state, which an extended curve may follow, or other motions could still take it there, so this doesn't show that electrons are captured slowly.", "In HSE06, DD-r²SCAN, HISS and r²SCAN the level stops moving along the line before it reaches the valence band. An excited state, which an extended curve may follow, or other motions could still take it there, so this doesn't show that holes are captured slowly.", "In HSE06, DD-r²SCAN, HISS and r²SCAN the carrier changes its orbital on the defect between the minima. The curves keep to one orbital, so barriers beyond that change are less sure."]}, "run_times": ["HSE06 relaxation and search for lower electronic states in our DFT code, 3 runs (216 atoms): 28 to 40 s each on one H100.", "HSE06 in our DFT code: both charges' relaxations, the points of both curves, and the searches for lower electronic states (216 atoms): 246 s on one H100.", "HSE06 relaxation of the perfect supercell, and band edges in the primitive cell, in our DFT code (216 atoms): 13 s on one H100.", "HSE06 electron–phonon couplings with the band edges in our DFT code (216 atoms): 163 s on one H100.", "DD-r²SCAN in our DFT code: both charges' relaxations, the points of both curves, and the searches for lower electronic states (216 atoms): 312 s on one H100.", "DD-r²SCAN relaxation of the perfect supercell, and band edges in the primitive cell, in our DFT code (216 atoms): 15 s on one H100.", "HISS in our DFT code: both charges' relaxations, the points of both curves, and the searches for lower electronic states (216 atoms): 312 s on one H100.", "HISS relaxation of the perfect supercell, and band edges in the primitive cell, in our DFT code (216 atoms): 24 s on one H100.", "r²SCAN in our DFT code: both charges' relaxations, the points of both curves, and the searches for lower electronic states (216 atoms): 1,576 s on 32 vCPUs (AMD EPYC 9755).", "r²SCAN relaxation of the perfect supercell, and band edges in the primitive cell, in our DFT code (216 atoms): 38 s on 32 vCPUs (Intel Xeon)."]}